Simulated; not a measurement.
{"material": "amorphous Zn₃₈Sn₂₉Zr₂₈Ga₅ oxide", "family": "amorphous oxide semiconductors", "design": {"base": "Zn", "second": "Sn", "second_percent": 29, "third": "Ga", "third_percent": 5, "fourth": "Zr", "fourth_percent": 28}, "nominal_atomic_percent": {"Ga": 1.93, "O": 61.46, "Sn": 11.18, "Zn": 14.64, "Zr": 10.79}, "method": "One cell of this glass, which learned potentials quenched from the melt and DFT then relaxed. One cell's values scatter about the glass's. Springs kept the hot anions from pairing. So fast a quench leaves more disorder than a real glass has, and the composition may really crystallise or unmix. VASP then calculated the cells in r²SCAN+rVV10 at one k-point, without spin. A cell counts as relaxed if no force is over 0.15 eV/Å. A learned potential proposes how the ions follow a strain or a field, and directions in which it slides are pinned. That can leave one cell's modulus a fifth too high. The moduli are Voigt's averages, an upper bound. Neighbours are counted within 1.32 times the cation's usual distance to its three nearest anions, and their means are over the cations. The mean bond length averages each kind of bond's median. The formation energy is from the elements' crystals and molecules, whose runs had their own cutoff and k-meshes, with no correction. The electrons' responses are plain r²SCAN's. ε∞ is from our DFT code, by perturbation theory on a 3×3×3 mesh, with the cells as VASP had relaxed them. The ions' part of κ is VASP's, with Born charges from a finite field at one k-point. The spectrum is VASP's, of independent electrons on a 3×3×3 mesh, with the empty bands raised by HSE06's shift. Tauc's line is fitted where α is 30,000 to 200,000 per cm, and no gap is given where it ends well below the cells' lowest transitions. The index is at 633 nm, from our DFT code's ε∞, with that spectrum's dispersion.", "check_against_measurements": {"summary": "Against measurements on dense films and bulk glasses of oxides and oxynitrides, this method's mean error, and its root-mean-square error in a change, were: density 1% low and 5% (45 cases); Young's modulus 18% low and 21% (29 cases); index 1% high and 3% (34 cases); dielectric constant κ 3% low and 37% (76 cases); Tauc gap 13% low and 23% (31 cases, and 1 with no value). Over amorphous materials of all sorts, they were 1% high and 2% for 50 bond lengths, and 1% high and 13% for 53 coordination numbers. No formation energy or thermal conductivity was compared. Those cases had ε∞ from VASP's finite field at one k-point, so the index and κ with our DFT code's ε∞ haven't been compared with measurements.", "properties": {"density": {"bar": "met", "least_change_taken_as_resolved": "12%"}, "Young's modulus": {"bar": "missed, with an error in a change of 21% (23% among films), against a bar of 11% and 64% for predicting no change", "least_change_taken_as_resolved": "26%"}, "refractive index": {"bar": "missed, with an error in a change of 4.1% among films, against a bar of 3.5% and 19% for predicting no change", "least_change_taken_as_resolved": "7%"}, "dielectric constant κ": {"bar": "missed, with an error in a change of 37% (45% among films), against a bar of 15% and 90% for predicting no change", "least_change_taken_as_resolved": "57%"}, "mean bond length": {"bar": "missed, with an error in a change of 2.7% among films, against a bar of 2% and 22% for predicting no change", "least_change_taken_as_resolved": "4%"}, "mean coordination number": {"bar": "missed, with an error in a change of 13% (15% among films), against a bar of 10% and 69% for predicting no change", "least_change_taken_as_resolved": "17%"}}}, "atoms_in_the_cell": {"Ga": 2, "O": 61, "Sn": 11, "Zn": 14, "Zr": 11}, "density_g_per_cm3": 5.904, "youngs_modulus_gpa": 135.846, "mean_coordination": 5.5, "mean_bond_length_angstrom": 2.06, "formation_energy_ev_per_atom": -2.326, "static_dielectric_constant": 16.037, "refractive_index": 2.123, "bulk_modulus_gpa": 125.924, "shear_modulus_gpa": 51.449, "electronic_dielectric_constant": 4.341, "hse06_gap_between_levels_at_gamma_ev": 3.155, "failures": [], "structure_from_the_learned_potential": {"cubic_cell_side_angstrom": 10.699, "positions_angstrom": {"Ga": [[2.343, 6.94, 3.203], [6.484, 8.574, 0.883]], "O": [[6.152, 6.334, 3.023], [7.779, 2.468, 10.225], [5.019, 8.023, 8.979], [7.196, 7.008, 8.16], [2.961, 2.999, 0.15], [9.428, 4.811, 4.185], [8.733, 7.371, 3.348], [0.615, 0.14, 3.09], [1.731, 8.192, 9.441], [4.438, 3.877, 8.393], [4.5, 6.653, 6.657], [5.048, 1.16, 8.023], [6.534, 2.007, 2.368], [1.708, 0.358, 0.658], [6.519, 8.401, 5.131], [4.1, 10.113, 10.178], [7.114, 3.403, 4.573], [7.853, 7.541, 0.217], [8.207, 4.693, 1.633], [0.797, 3.229, 8.86], [2.407, 10.696, 5.027], [4.556, 4.607, 4.83], [9.658, 6.325, 6.504], [10.277, 3.651, 6.513], [2.556, 2.603, 6.449], [9.529, 9.296, 7.998], [1.366, 8.478, 6.404], [7.088, 9.826, 7.287], [3.72, 5.998, 9.771], [7.126, 9.784, 2.099], [1.957, 0.446, 7.841], [9.832, 1.207, 8.325], [1.119, 5.415, 9.844], [5.554, 1.813, 10.627], [10.692, 6.042, 1.833], [6.387, 4.86, 9.993], [5.016, 4.022, 1.987], [0.925, 8.174, 3.614], [9.308, 0.206, 0.127], [10.413, 0.648, 5.853], [8.974, 4.504, 8.547], [6.962, 9.874, 10.121], [9.875, 6.981, 9.409], [6.578, 4.462, 7.407], [4.918, 7.763, 1.056], [3.946, 1.239, 2.398], [8.925, 1.603, 2.186], [2.264, 7.924, 1.294], [1.481, 5.736, 4.513], [2.846, 5.604, 2.064], [7.82, 0.208, 4.933], [7.656, 2.194, 7.141], [2.006, 5.082, 7.261], [9.513, 8.718, 5.288], [2.774, 3.066, 3.799], [7.313, 6.045, 5.56], [0.581, 3.004, 1.698], [10.331, 8.631, 0.794], [4.928, 1.26, 5.122], [3.723, 7.598, 4.258], [4.385, 9.66, 6.798]], "Sn": [[0.696, 7.01, 0.188], [9.091, 8.988, 9.937], [0.617, 9.731, 4.983], [10.686, 1.146, 1.378], [2.644, 4.385, 5.44], [3.52, 0.797, 6.555], [3.524, 8.053, 10.33], [5.489, 9.92, 8.584], [5.406, 6.596, 4.843], [8.654, 0.384, 6.886], [3.642, 1.144, 0.441]], "Zn": [[7.576, 5.159, 3.545], [9.437, 2.784, 9.311], [2.358, 3.796, 1.935], [4.686, 5.969, 1.823], [3.231, 8.14, 6.15], [8.855, 6.697, 1.615], [8.094, 5.946, 9.546], [2.36, 1.138, 3.502], [5.949, 10.272, 5.45], [10.041, 4.228, 2.399], [1.161, 9.387, 1.853], [1.056, 9.401, 8.092], [7.939, 9.096, 3.788], [7.957, 1.79, 3.861]], "Zr": [[0.665, 2.02, 7.231], [6.631, 3.708, 0.904], [10.257, 6.682, 4.491], [7.406, 0.788, 0.906], [4.999, 2.752, 3.662], [6.216, 2.807, 8.561], [2.679, 4.224, 9.285], [8.018, 7.806, 6.57], [0.061, 5.312, 7.992], [5.323, 5.947, 8.359], [8.225, 4.191, 6.229]]}}, "structure_relaxed_by_dft": {"cubic_cell_side_angstrom": 10.687, "positions_angstrom": {"Ga": [[2.345, 6.932, 3.181], [6.471, 8.558, 0.898]], "O": [[6.147, 6.325, 3.007], [7.784, 2.474, 10.229], [5.012, 8.008, 8.961], [7.192, 7.006, 8.159], [2.955, 2.982, 0.137], [9.446, 4.81, 4.189], [8.729, 7.356, 3.359], [0.602, 0.147, 3.092], [1.726, 8.18, 9.419], [4.436, 3.874, 8.385], [4.481, 6.634, 6.642], [5.028, 1.16, 8.03], [6.533, 2.003, 2.375], [1.71, 0.35, 0.658], [6.512, 8.392, 5.133], [4.098, 10.097, 10.164], [7.114, 3.405, 4.565], [7.842, 7.531, 0.223], [8.211, 4.695, 1.64], [0.783, 3.204, 8.866], [2.402, 0.003, 5.026], [4.564, 4.6, 4.825], [9.662, 6.349, 6.503], [10.263, 3.65, 6.508], [2.559, 2.613, 6.485], [9.515, 9.277, 7.981], [1.348, 8.459, 6.378], [7.084, 9.816, 7.28], [3.704, 5.99, 9.758], [7.122, 9.779, 2.109], [1.937, 0.436, 7.828], [9.803, 1.206, 8.309], [1.095, 5.396, 9.83], [5.558, 1.815, 10.618], [0.011, 6.04, 1.832], [6.374, 4.872, 9.998], [5.003, 4.004, 1.982], [0.925, 8.171, 3.602], [9.296, 0.199, 0.123], [10.394, 0.662, 5.837], [8.949, 4.487, 8.537], [6.953, 9.861, 10.109], [9.861, 6.977, 9.393], [6.561, 4.462, 7.402], [4.899, 7.752, 1.052], [3.94, 1.24, 2.391], [8.915, 1.6, 2.165], [2.265, 7.913, 1.287], [1.493, 5.737, 4.52], [2.838, 5.585, 2.046], [7.803, 0.219, 4.922], [7.629, 2.194, 7.127], [1.992, 5.084, 7.26], [9.5, 8.731, 5.279], [2.782, 3.06, 3.813], [7.312, 6.038, 5.553], [0.593, 2.992, 1.694], [10.324, 8.623, 0.789], [4.916, 1.254, 5.12], [3.726, 7.6, 4.241], [4.37, 9.643, 6.796]], "Sn": [[0.7, 7.0, 0.182], [9.073, 8.975, 9.923], [0.612, 9.731, 4.969], [10.679, 1.14, 1.371], [2.656, 4.385, 5.449], [3.511, 0.793, 6.56], [3.514, 8.047, 10.311], [5.486, 9.903, 8.564], [5.407, 6.597, 4.83], [8.632, 0.394, 6.866], [3.645, 1.137, 0.435]], "Zn": [[7.601, 5.195, 3.548], [9.461, 2.782, 9.343], [2.382, 3.77, 1.936], [4.68, 5.951, 1.799], [3.213, 8.115, 6.138], [8.859, 6.699, 1.616], [8.084, 5.931, 9.554], [2.365, 1.134, 3.497], [5.925, 10.255, 5.411], [10.052, 4.224, 2.396], [1.16, 9.376, 1.856], [1.026, 9.375, 8.072], [7.948, 9.099, 3.789], [7.961, 1.793, 3.844]], "Zr": [[0.651, 2.012, 7.211], [6.635, 3.71, 0.909], [10.269, 6.682, 4.502], [7.395, 0.785, 0.899], [5.008, 2.755, 3.67], [6.203, 2.803, 8.556], [2.665, 4.216, 9.267], [8.018, 7.804, 6.574], [0.038, 5.31, 7.985], [5.314, 5.942, 8.35], [8.199, 4.17, 6.22]]}}, "run_times": ["r²SCAN response to a field in our DFT code, 4 runs (99 to 101 atoms): 27 to 31 s each on one H100."]}